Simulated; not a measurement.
{"material": "Pm-3m TiRu(100) on I4₁/amd WB(001)", "family": "joints between two conductors", "design": {"substrate": "WB", "film": "TiRu", "fit": 1}, "method": "One abrupt interface between two stoichiometric slabs in vacuum, at 0 K, with the film strained to the substrate. Indices are on the axes of each space group's standard setting. Each crystal was relaxed beforehand in r²SCAN+rVV10 in VASP. The learned potential PET-MAD ranked its faces and endings, and with D3 chose the arrangement, and but for magnetic metals and some other magnets set the film's thinning and inner displacements and each slab's far face, which DFT holds as they are. r²SCAN+rVV10 in our DFT code (PAW, 480 eV, dipole correction) relaxed up to 6 Å on each side of the interface, and the same atoms of each slab alone, for up to three pairs of endings. The values are those of the pair with the highest work of separation less the cost of its two cuts, which is the potential's less what the bare slabs gain in DFT.", "check_against_measurements": {"summary": "The works were compared with published values for 30 pairs. The 6 pairs of solid elements, whose values rest on estimated surface energies, were 0.27 J/m² off (root mean square), but the 24 of a metal on a carbide, nitride or boride, mostly measured as liquid drops and then raised by 28% (the median by which the solid metals' calculated surface energies exceed their liquids' measured surface tensions), were 1.3 J/m² too high on average, and their differences hardly beat predicting none (1.15 against 1.26 J/m²). The work functions of 41 faces, nearly all of elements, were 0.31 eV off, and 0.11 eV too low on average. Works between other compounds, and the distance, are unchecked. About a fifth of the library was added after this comparison: most of its magnets, ordered alloys and semimetals, every crystal of over 24 atoms, and those with Pr, Nd or a noble gas.", "properties": {"work of separation": {"bar": "missed, with an error in a change of 1.18 J/m², against a bar of 0.45 and 1.44 for predicting no change", "least_change_taken_as_resolved": "1.45 J/m²"}, "contact potential": {"bar": "missed, with an error in a change of 0.41 eV, against a bar of 0.30 and 0.82 for predicting no change", "least_change_taken_as_resolved": "0.45 eV"}}}, "warnings": ["Nothing tests how far the two crystals would react in time, or whether this interface could be grown. Other faces, endings or oxygen contents can give very different values."], "substrate": {"formula": "WB", "space_group": "I4_1/amd", "lattice_lengths_A": [3.123, 3.123, 16.836], "face": "(001)", "cells_in_the_ending": 1, "outer_planes_before_relaxing": "B, W at 0.7 Å, W at 2.5 Å", "on_the_relaxed_bare_face": "each element's outermost atom lies at a depth of 0.0 Å for B and 0.5 Å for W", "bare_work_function_eV": 4.64}, "film": {"formula": "TiRu", "space_group": "Pm-3m", "lattice_lengths_A": [3.064, 3.064, 3.064], "face": "(100)", "cells_in_the_ending": 1, "outer_planes_before_relaxing": "Ru, Ti at 1.5 Å", "on_the_relaxed_bare_face": "each element's outermost atom lies at a depth of 0.0 Å for Ru and 1.2 Å for Ti", "note": "The lattice lengths are the unstrained crystal's, and the bare levels the strained film's.", "bare_work_function_eV": 4.05}, "fit": "1 cell of TiRu(100) on 1 of WB(001), with [001] along [010], in 9.8 Å² and 20 atoms; the film is strained by +1.9% and +1.9% in the plane and −0.4% along its normal", "values": {"work_of_separation_J_per_m2": 5.31, "shortest_distance_across_A": 2.26, "contact_potential_eV": -0.6}, "standard_errors": {}, "definitions": {"work_of_separation_J_per_m2": "The energy to part the interface into two relaxed slabs, with the film still strained.", "shortest_distance_across_A": "The shortest distance between an atom of the substrate and one of the film.", "contact_potential_eV": "The film's work function less the substrate's, on the bare faces that join."}, "search": ["the learned potential PET-MAD, with D3's dispersion, relaxed 32 placings of 2 pairs of endings, and has a work of separation of 5.65 J/m² for this one", "WB ends, before relaxing and in one cell of its face, in B, W at 0.7 Å, W at 2.5 Å", "TiRu ends, before relaxing and in one cell of its face, in Ru, Ti at 1.5 Å"], "other_endings": ["in the same DFT with TiRu ending in Ti, Ru at 1.5 Å, which ranks 0.98 J/m² behind: contact potential −0.69 eV and work of separation 4.34 J/m², with a bare work function of 3.95 eV for TiRu and Ti–B nearest across (its joined cell's furthest atom, of B, moved 0.15 Å)"], "bonding": "shortest distance across 2.26 Å (Ru–B, the film's atom first); contacts within 1.17 times their covalent radii and 0.7 Å of both atoms' shortest: Ru–B 20.5 per nm² at 2.26 Å, Ru–W 20.5 per nm² at 2.75 Å", "structure": {"cell_A": [[3.123, 0.0, 0.0], [0.0, 3.123, 0.0], [0.0, 0.0, 38.4]], "symbols": "B W W B B W W B B W W B Ti Ru Ti Ru Ti Ru Ti Ru", "substrate_atoms": 12, "positions_from_the_learned_potential_A": [[1.56, 3.12, 7.51], [3.12, 1.56, 7.99], [1.56, 3.12, 9.81], [3.12, 1.56, 10.44], [1.56, 1.56, 11.53], [3.12, 3.12, 12.23], [1.56, 1.56, 14.0], [3.12, 0.0, 14.69], [3.12, 1.56, 15.73], [1.56, 3.12, 16.45], [0.0, 1.56, 18.18], [1.56, 3.12, 18.86], [1.57, 1.57, 30.89], [0.0, 3.12, 29.55], [1.57, 1.57, 27.95], [0.0, 0.0, 26.47], [1.56, 1.56, 24.92], [0.0, 3.12, 23.42], [1.57, 1.56, 21.88], [0.0, 3.12, 20.45]], "relaxed_positions_A": [[1.56, 3.12, 7.51], [3.12, 1.56, 7.99], [1.56, 3.12, 9.81], [3.12, 1.56, 10.44], [1.56, 1.56, 11.53], [3.12, 3.12, 12.23], [1.56, 1.56, 14.0], [3.12, -0.0, 14.68], [3.12, 1.56, 15.74], [1.56, 3.12, 16.43], [-0.0, 1.56, 18.18], [1.56, 3.12, 18.82], [1.56, 1.56, 30.83], [0.0, 3.12, 29.49], [1.56, 1.56, 27.89], [0.0, -0.0, 26.4], [1.56, 1.56, 24.88], [-0.0, 3.12, 23.39], [1.56, 1.56, 21.85], [-0.0, 3.12, 20.45]], "largest_force_eV_per_A": 0.022}, "run_times": ["structure search with the learned potential PET-MAD and D3 (20 atoms): 59 s on 16 vCPUs (AMD EPYC).", "r²SCAN+rVV10 relaxation of a slab in our DFT code, 5 runs (8 to 20 atoms): 26 to 89 s each on 16 vCPUs (AMD EPYC, Intel Xeon).", "r²SCAN+rVV10 single point of a slab in our DFT code, 5 runs (8 to 20 atoms): 10 to 61 s each on 16 vCPUs (Intel Xeon)."]}